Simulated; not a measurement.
{"formula": "La4N2S3", "space_group": "C2/c", "property": "elastic stiffness", "method": {"name": "r²SCAN, from the stresses under strains of about 1% with the atoms relaxed, at 0 K", "program": "dft", "known_error": "In our tests of r²SCAN on semiconductors and insulators without moments, the bulk modulus was typically 6% from the measured one (167 crystals), and the shear modulus 4%, mostly too high (57)."}, "notes": ["The constants are the independent ones, in Voigt's notation, with x along a and y in the plane of a and b.", "The first three moduli are a polycrystal's, as Hill's means of Reuss's and Voigt's bounds, and they give the sound speeds and the Debye temperature. The hydrostatic bulk modulus is a single crystal's, in the limit of zero pressure. The minimum conductivity is Cahill's estimate of what vibrations alone would carry in the same solid fully disordered, at high temperature, and isn't the crystal's.", "An elastically stable crystal can still have unstable vibrations.", "The remaining notes are on the crystal's structure and ground state.", "The gap in r²SCAN is typically 20 to 30% too narrow, by our tests."], "values": {"bulk_modulus_GPa": 70.7, "shear_modulus_GPa": 33.1, "young_modulus_GPa": 85.8, "poisson_ratio": 0.3, "elastically_stable": true, "elastic_constants_GPa": {"C11": 127, "C12": 48.0, "C13": 47.1, "C22": 148, "C23": 55.0, "C33": 85.6, "C44": 30.4, "C55": 40.4, "C66": 34.4, "C15": 1.0, "C25": -12.1, "C35": -10.8, "C46": -10.7}, "density_g_per_cm3": 5.28, "hydrostatic_bulk_modulus_GPa": 67.9, "bulk_modulus_bounds_GPa": [67.9, 73.4], "shear_modulus_bounds_GPa": [31.1, 35.0], "universal_anisotropy_index": 0.72, "bulk_over_shear_modulus": 2.14, "young_moduli_along_x_y_z_GPa": [96.7, 108, 56.0], "linear_compressibilities_along_x_y_z_per_TPa": [3.77, 2.72, 8.23], "longitudinal_sound_speed_km_per_s": 4.66, "transverse_sound_speed_km_per_s": 2.5, "mean_sound_speed_km_per_s": 2.8, "debye_temperature_K": 289, "minimum_lattice_thermal_conductivity_W_per_m_K": 0.65}, "structure": {"cell": {"a": 12.999, "b": 10.131, "c": 6.498, "beta": 90.67}, "sites": [["La", "8f", 0.1226, 0.1774, 0.4675], ["La", "8f", 0.1608, 0.4183, 0.9333], ["N", "8f", 0.2038, 0.3739, 0.5874], ["S", "4e", 0, 0.4021, 0.25], ["S", "8f", 0.1177, 0.1303, 0.972]], "relaxed_in": "r²SCAN", "starting_structure": "a calculated one from the Alexandria database"}, "ground_state": {"method": "r²SCAN", "program": "dft", "energy_above_hull_meV_per_atom": 0, "magnetic_order": "none"}, "run_times": {"this_property": ["r²SCAN relaxation in a fixed cell for the elastic constants, 9 runs (18 atoms, 48 k-points): from 9 s (3 steps) to 24 s (5 steps) on 16 vCPUs, summing to 2.5 min."]}}